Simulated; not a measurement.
{"formula": "Ba2YTaO6", "space_group": "Fm-3m", "property": "point defect", "of": {"defect": "La on Ba's site"}, "method": {"name": "HSE06 supercell at one k-point, with the atoms held where r²SCAN left them after a search in PBEsol, and corrected for its size", "program": "VASP 6.6.1, with our DFT code for the band gap and the permittivities, and pydefect 0.10.1 for the correction"}, "notes": ["Charges from +1 to −1 were calculated, in a supercell of 60 atoms whose images lie 10.4 Å apart. There, at one mean-value k-point, away from Γ, VASP relaxed ten defect structures with PBEsol, and then, with r²SCAN, the best at each charge that the defect held. A relaxation stops, often at its first step in the second functional, once it is predicted to gain under 4 meV more in the first or 8 meV in the second, and that gain is counted. One that runs out of steps may have up to 50 meV left. The size correction (after Kumagai and Oba) uses a static permittivity of 44.", "Only the nearest neighbours are listed, so longer bonds may be left out.", "In such a compound of Ta, HSE06's gap may be too wide as well as too narrow, and the levels' depths err with it.", "The remaining notes are on the crystal's structure and ground state.", "In a wide-gap oxide of Ti, V, Nb, Ta, Mo or W, the gap in r²SCAN is typically 0 to 15% below the measured edge of absorption, by our tests."], "caution": "Some of these results are doubtful; see the notes after them.", "structure": {"cell": {"a": 8.458}, "sites": [["Ba", "8c", 0.25, 0.25, 0.25], ["Y", "4a", 0, 0, 0], ["Ta", "4b", 0.5, 0.5, 0.5], ["O", "24e", 0.2643, 0, 0]], "relaxed_in": "r²SCAN", "starting_structure": "a calculated one from the Materials Project"}, "values": {"host_band_gap_eV": 4.96, "stable_charges": null, "transition_levels": [{"charges": "+1/0", "above_valence_band_eV": null, "below_conduction_band_eV": null}]}, "ground_state": {"method": "r²SCAN", "program": "our DFT code", "energy_above_hull_meV_per_atom": 0, "magnetic_order": "none"}, "notes_on_the_results": {"notes": ["The perfect crystal gains by a distortion that a defect or a carrier set off in another calculation, so it is probably unstable at 0 K, and these numbers are for the undistorted form.", "VASP then ran HSE06 on two of the defect's structures and on the perfect cell, with the atoms held. Those are the states that were stable in r²SCAN or might become so, with any other spin that lay lowest in PBEsol but that neither of the two could hold, and the hybrid hasn't tested any other charge. The valence-band top is the perfect cell's highest level, moved by r²SCAN's step from its k-point to the true top, and the gap of 5.0 eV is HSE06's by our DFT code. These values leave out spin–orbit coupling, which narrows the ground state's gap by 0.07 eV.", "The study in r²SCAN has these doubts. At a charge of 0 the electron settles on La, whose empty 4f levels r²SCAN puts too low, so that charge's energy and levels aren't settled. The hybrid ran only on its structures, so a level beside a charge of 0 isn't settled here either.", "As the Fermi level rises through the gap, the defect's charge seems to go from +1 to 0. (+1/0) isn't settled: at a charge of 0, the study in r²SCAN, with self-interaction taken out, traps its electron, and the hybrid binds it less than that study does, and by under 0.6 eV if at all, on a structure from that study. It isn't known whether the defect can turn negative.", "Counting from the valence-band top, the study from r²SCAN's energies, in the same gap, has (+1/0) at 4.24 eV. That study's energy at a charge of 0 isn't plain r²SCAN's, whose self-interaction tends to spread a carrier. The trapped electron's energy is taken from its orbital, as calculated in the same structure without that carrier. Not all of that study's levels are settled.", "At a charge of +1, it has 8 O at 2.55 to 3.07 Å, where Ba had 12 O at 2.99 Å (of which 4 O are now 3.20 to 3.29 Å away).", "With self-interaction taken out, the study in r²SCAN traps an electron 0.73 eV from the conduction-band bottom, at a charge of 0. Methods can differ by half an eV or more on such a carrier, even on one structure.", "Where La has a partly filled d or f shell, its levels are less sure, since its structures and spins come from semilocal functionals, and a hybrid too can misplace such a shell. At a charge of −1 the extra electrons spread widely from each of the search's usual starting structures that settled in PBEsol, whose conduction band lies too low. So four distorted starting structures were relaxed again at a k-point where that band lies 0.12 eV higher. The lowest structure that kept those electrons localised gave no such state back at the usual k-point, with its atoms held. A DX centre isn't ruled out.", "These further numbers aren't settled. A state at a charge of 0 isn't counted, since a carrier is bound less than in r²SCAN with its self-interaction taken out. If it is counted, then by HSE06's own states, at +1 and 0, (+1/0) lies 0.62 eV inside the conduction band. The energy of so spread an electron depends on the cell. At its one k-point, the perfect crystal's lowest empty level lies 0.32 eV above the conduction-band bottom, and the electron gains up to 0.14 eV by exchange with itself.", "No starting structure put a second electron into the first one's distortion, so a state with two may lie lower than any here, which would deepen its level or add one.", "Another form of this crystal is 1 meV per atom lower, so this one may be unstable to a distortion that this supercell can't hold."], "on_the_method": {"known_error": "Twenty donors' levels were 0.13 eV from measured ones on average, but the eight deeper than 0.1 eV were 0.3 off and the worst 1.2."}}, "run_times": {"this_property": ["Our DFT code, HSE06 single point (10 atoms, 4×4×4 k-mesh): 15 s on 16 vCPUs (AMD EPYC).", "Our DFT code, r²SCAN single point with band energies (10 atoms, 5×5×5 k-mesh, bands at 4 k-points): 6 s on 4 vCPUs (AMD EPYC).", "Our DFT code, r²SCAN DFPT Γ-point phonons, permittivity and Born charges with their ground state (10 atoms, 4×4×4 k-mesh, further k-points of its own for the field's response): 40 s on 4 vCPUs (Intel Xeon).", "pydefect, finite-size charge corrections, 16 runs: 2 to 3 s each on 4 vCPUs, summing to 34 s.", "Its runs, timed or not, include those on the perfect crystal, and the semilocal search for the defect's structures."]}}